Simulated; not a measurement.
{"formula": "GeAsP", "space_group": "C2", "property": "Bader charges", "method": {"name": "r²SCAN+rVV10, with Bader's analysis of the density", "program": "our DFT code", "known_error": "In our tests on over 100 crystals, our DFT code's and VASP's mean charges of an element differed by 0.01 e in the median, and by about 0.3 e at most, in perchlorates, where our DFT code's match a calculation with all the electrons."}, "notes": ["A Bader charge is not an oxidation state: in a salt it's usually smaller, and in an alloy it also counts how the atoms share the space.", "Our own script averages the atoms' charges, and gives any maximum of the density on a bond between two like atoms of a non-metal or metalloid to those atoms.", "The remaining notes are on the crystal's structure and ground state.", "The gap in r²SCAN+rVV10 is typically 20 to 30% too narrow, by our tests."], "structure": {"cell": {"a": 12.807, "b": 5.036, "c": 5.041, "beta": 110.36}, "sites": [["Ge", "4c", 0.2499, 0, 0.246], ["As", "4c", 0.1217, 0.6594, 0.2969], ["P", "4c", 0.1329, 0.3314, 0.9783]], "relaxed_in": "r²SCAN+rVV10", "starting_structure": "a calculated one from the Alexandria database"}, "values": {"mean_charges_e": {"Ge": 0.55, "As": -0.12, "P": -0.43}, "mean_basin_volumes_Å3": {"Ge": 18.4, "As": 29.4, "P": 28.1}}, "ground_state": {"method": "r²SCAN+rVV10", "program": "our DFT code", "energy_above_hull_meV_per_atom": 60, "magnetic_order": "none"}, "run_times": {"this_property": ["Our DFT code, r²SCAN+rVV10 single point with Bader charges (6 atoms, 243 k-points): 29 s on 4 vCPUs (AMD EPYC)."]}}